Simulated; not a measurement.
{"reaction": "[Nb(OMe)5]2 → 2 Nb(OMe)5", "what": "Splitting the dimer of pentamethoxoniobium, in the gas", "ligands": {"OMe": "methoxo"}, "about": "Each species is calculated as one uncharged molecule in vacuum, in its lowest form found, whatever its form in a real solid, liquid or vapour. Molecules are chosen to fill series, and some have never been made.", "series": ["Splitting the dimer of M(OMe)5, in the gas", "Splitting the dimer of NbZ5, in the gas"], "method": {"program": "The DFT code, in Gaussian basis sets, with all electrons and scalar relativity (X2C).", "structures": "Shapes, conformers and spins were searched with the learned potential OrbMol-v2. The lowest few of each spin were then relaxed in PBE0-D3(BJ), which also gave the harmonic vibrations. That used x2c-TZVPPall on C and H, and the energies' basis on other atoms.", "energies": "Single points on those structures, each with a search for lower electronic states, in x2c-TZVPPall (quadruple zeta from K on) with added diffuse functions, and with no counterpoise correction. Open shells are unrestricted, and so is a singlet where that lowers it. Each species has the spin that is lowest in ωB97M-V, which is the main method. ωB97M(2) is a double hybrid.", "thermal_terms": "An ideal gas at 1 bar, of rigid rotors with PBE0-D3(BJ)'s unscaled harmonic vibrations. The entropy of modes under about 100 cm⁻¹ is damped by Grimme's formula. Only one conformer counts, so entropies and free energies of floppy molecules are rough. All the methods share these terms, and the spin–orbit shift.", "charges_and_bond_orders": "Intrinsic charges and spin populations come from the DFT code's own form of intrinsic atomic orbitals, and bond orders are Wiberg–Mayer indices in similar orbitals.", "spin_orbit_coupling": "Its shift is that of self-consistent two-component PBE0, in a triple-zeta basis with spin–orbit core potentials on heavy atoms. A light degenerate radical has its first-order lowering instead, and a free F, Cl or Br atom has its hydride's shift plus that lowering (an atom's from the DFT code's built-in PBE atom)."}, "check_against_measurements": "This reaction counts as unchecked, as the check had too few cases like it. On 20 measured enthalpies of splitting dimers (halides of Li, Na, K, Al, Ga, In, Sn and Fe, and Al2Me6), ωB97M-V is off by a mean of 5 kJ/mol (3.1%), and passes the marks that were set beforehand.", "check_of_the_search": "Of 139 random reactions that were searched again, with 2.5 times the effort and other random starts, 0 of 263 species and 2 of 32 saddles came out over 4 kJ/mol lower. The largest fall in a barrier was 41 kJ/mol (13%). The reaction enthalpies moved by a mean of 0.1 kJ/mol (0.04%). That leaves out 1 whose repeat hadn't ended.", "products_less_reactants": {"enthalpy_at_298_K_kJ_per_mol": {"ωB97M-V": 147.2, "PBE0-D3(BJ)": 127.5, "r²SCAN-D4": 133.2, "ωB97M(2)": 150.6}, "agreement": "The 4 values agree on its sign. They span 23 kJ/mol, or 16% of ωB97M-V's.", "its_parts_kJ_per_mol": {"ωB97M-V electronic energy": 154.0, "spin–orbit shift": -0.1, "PBE0-D3(BJ) zero-point energy": -8.9, "heating to 298 K": 2.2}, "PBE0-D3(BJ)_entropy_at_298_K_J_per_mol_K": 243, "ωB97M-V_Gibbs_energy_at_1_bar_kJ_per_mol": {"298 K": 75, "500 K": 27, "700 K": -19}, "D3(BJ)_dispersion's_part_of_PBE0's_value_kJ_per_mol": 57.0}, "ceilings_on_the_rate": {"method": "A rough ceiling, as no path was searched: the equilibrium constant, times the rate at which the two products would rejoin if every collision of hard spheres 5 Å across did so, and at most kT/h. A barrier to rejoining, a change of spin or the need to line up makes the real rate lower, perhaps by powers of ten. It's the forward rate alone, in the high-pressure limit, so a small molecule at a reactor's pressure can be far slower, and a surface far faster. The rates aren't checked against measurements, and an error of 10 kJ/mol changes one 8-fold at 300 °C. The methods share their entropies, whose error can be tenfold too, and isn't in the spread.", "200 °C": {"log10_of_the_rate_per_s": {"ωB97M-V": 5.6, "PBE0-D3(BJ)": 7.7, "r²SCAN-D4": 7.1, "ωB97M(2)": 5.2}, "spread_across_methods_in_powers_of_ten": 2.6, "in_ωB97M-V": {"set_by": "the products' parting", "ΔH_kJ_per_mol": 145, "log10_of_the_prefactor_of_exp(−ΔH/RT)_per_s": 21.6}}, "300 °C": {"log10_of_the_rate_per_s": {"ωB97M-V": 8.3, "PBE0-D3(BJ)": 10.1, "r²SCAN-D4": 9.6, "ωB97M(2)": 8.0}, "spread_across_methods_in_powers_of_ten": 2.1, "in_ωB97M-V": {"set_by": "the products' parting", "ΔH_kJ_per_mol": 143, "log10_of_the_prefactor_of_exp(−ΔH/RT)_per_s": 21.4}}, "400 °C": {"log10_of_the_rate_per_s": {"ωB97M-V": 10.2, "PBE0-D3(BJ)": 11.7, "r²SCAN-D4": 11.3, "ωB97M(2)": 9.9}, "spread_across_methods_in_powers_of_ten": 1.8, "in_ωB97M-V": {"set_by": "the products' parting", "ΔH_kJ_per_mol": 142, "log10_of_the_prefactor_of_exp(−ΔH/RT)_per_s": 21.2}}}, "species": [{"species": "[Nb(OMe)5]2", "name": "pentamethoxoniobium dimer", "formula": "C10H30Nb2O10", "spin": "singlet", "starts_relaxed": {"by the learned potential": 104, "by DFT, until clearly higher": 3}, "in_PBE0-D3(BJ)": {"bonds_to_the_centre": [{"ligand": "OMe", "count": 3, "distances_Å": {"Nb–O": 1.897}, "bond_order": 0.94, "relaxed_force_constant_N_per_m": 314, "ligand's_intrinsic_charge_e": -0.33}, {"ligand": "OMe", "count": 3, "distances_Å": {"Nb–O": 1.914}, "bond_order": 0.89, "relaxed_force_constant_N_per_m": 292, "ligand's_intrinsic_charge_e": -0.36}, {"ligand": "OMe", "count": 1, "binds": "bridging", "distances_Å": {"Nb–O": [2.125, 2.158]}, "sum_of_those_bonds'_orders": 0.82, "ligand's_intrinsic_charge_e": -0.43}, {"ligand": "OMe", "count": 2, "distances_Å": {"Nb–O": 1.886}, "bond_order": 0.96, "relaxed_force_constant_N_per_m": 348, "ligand's_intrinsic_charge_e": -0.32}, {"ligand": "OMe", "count": 1, "binds": "bridging", "distances_Å": {"Nb–O": [2.137, 2.139]}, "sum_of_those_bonds'_orders": 0.83, "ligand's_intrinsic_charge_e": -0.42}], "angles_degrees": {"O–Nb–O": [71, 84, 85, 87, 89, 92, 93, 94, 96, 104, 160, 167, 169]}, "distance_between_the_centres_Å": 3.482, "bond_order_between_the_centres": 0.0, "centre's_charge_e": {"intrinsic": 1.8, "Bader": 2.91}, "dipole_moment_D": 0.87, "highest_filled_level_eV": -7.29, "orbital_gap_eV": 6.28, "zero_point_energy_kJ_per_mol": 1107.8, "entropy_at_298_K_J_per_mol_K": 904, "strongest_harmonic_infrared_bands_[cm⁻¹,km/mol]": [[510, 608], [570, 485], [1161, 1232], [1186, 530], [3012, 391]], "atoms_Å": "Nb 0.000 0.000 0.000; C -1.479 1.870 -2.007; O -1.111 1.325 -0.782; H -1.786 1.091 -2.711; H -0.636 2.415 -2.442; H -2.317 2.561 -1.869; C 1.385 -2.799 0.143; O 1.152 -1.464 0.437; H 0.629 -3.170 -0.559; H 2.378 -2.934 -0.300; H 1.336 -3.403 1.056; C 1.508 2.035 1.907; O 1.442 1.424 0.639; H 2.070 2.968 1.847; H 2.008 1.372 2.621; H 0.504 2.252 2.279; C -2.261 -1.417 -1.553; O -1.024 -1.336 -0.921; H -2.877 -0.533 -1.356; H -2.801 -2.299 -1.194; H -2.134 -1.519 -2.637; C -0.582 -0.516 2.971; O -0.769 0.071 1.721; H -0.369 0.250 3.722; H 0.249 -1.229 2.946; H -1.493 -1.045 3.269; Nb 2.668 1.977 -1.048; C 0.576 4.220 -0.573; O 1.348 3.325 -1.300; H 0.045 4.895 -1.250; H 1.213 4.820 0.087; H -0.162 3.686 0.035; C 4.234 -0.212 0.583; O 3.865 0.622 -0.466; H 3.351 -0.685 1.021; H 4.908 -0.993 0.216; H 4.759 0.349 1.365; C 1.771 -0.612 -2.475; O 1.319 0.425 -1.630; H 0.967 -1.332 -2.640; H 2.627 -1.127 -2.031; H 2.082 -0.193 -3.434; C 4.863 3.254 0.680; O 3.679 3.258 -0.051; H 4.656 3.146 1.751; H 5.388 4.202 0.532; H 5.522 2.437 0.369; C 2.850 2.713 -4.011; O 3.272 2.107 -2.828; H 2.410 1.969 -4.683; H 3.707 3.168 -4.515; H 2.103 3.486 -3.802"}}, {"species": "Nb(OMe)5", "name": "pentamethoxoniobium", "formula": "C5H15NbO5", "spin": "singlet", "starts_relaxed": {"by the learned potential": 40, "by DFT, until clearly higher": 1}, "in_PBE0-D3(BJ)": {"bonds_to_the_centre": [{"ligand": "OMe", "count": 1, "distances_Å": {"Nb–O": 1.897}, "bond_order": 0.93, "relaxed_force_constant_N_per_m": 337, "ligand's_intrinsic_charge_e": -0.34}, {"ligand": "OMe", "count": 3, "distances_Å": {"Nb–O": 1.914}, "bond_order": 0.88, "relaxed_force_constant_N_per_m": 291, "ligand's_intrinsic_charge_e": -0.38}, {"ligand": "OMe", "count": 1, "distances_Å": {"Nb–O": 1.883}, "bond_order": 0.94, "relaxed_force_constant_N_per_m": 365, "ligand's_intrinsic_charge_e": -0.34}], "angles_degrees": {"O–Nb–O": [85, 87, 89, 90, 93, 97, 118, 119, 122, 170]}, "centre's_charge_e": {"intrinsic": 1.81, "Bader": 2.86}, "dipole_moment_D": 0.94, "highest_filled_level_eV": -7.63, "orbital_gap_eV": 6.63, "zero_point_energy_kJ_per_mol": 549.4, "entropy_at_298_K_J_per_mol_K": 574, "strongest_harmonic_infrared_bands_[cm⁻¹,km/mol]": [[561, 559], [1137, 691], [1165, 514], [1185, 260], [3013, 301]], "atoms_Å": "Nb 0.000 0.000 0.000; C 2.302 -1.460 1.537; O 1.557 -0.976 0.471; H 3.353 -1.547 1.248; H 1.949 -2.448 1.849; H 2.224 -0.775 2.390; C -0.651 -2.983 0.063; O -0.991 -1.636 -0.087; H -0.932 -3.339 1.060; H 0.423 -3.144 -0.076; H -1.192 -3.579 -0.677; C 0.180 1.535 -2.641; O 0.664 0.729 -1.604; H 0.183 0.973 -3.578; H -0.840 1.869 -2.428; H 0.825 2.410 -2.758; C -3.062 0.629 -0.008; O -1.704 0.841 -0.207; H -3.640 1.121 -0.795; H -3.386 1.032 0.957; H -3.278 -0.446 -0.029; C -0.436 1.989 2.286; O 0.249 0.963 1.632; H 0.243 2.826 2.473; H -1.279 2.350 1.689; H -0.812 1.632 3.250"}}], "notes_on_the_results": {"remarks": ["The dimer is bridged by 2 OMe."]}, "run_times": ["search over shapes, conformers and spins, with the learned potential OrbMol-v2, 2 runs (26 to 52 atoms): 284 to 2,749 s each on 4 vCPUs (AMD EPYC).", "PBE0-D3(BJ) relaxations and vibrations, in the DFT code (52 atoms): 1,500 s on 32 vCPUs (AMD EPYC).", "single points in four functionals, with PBE0's charges and bond orders, in the DFT code (52 atoms): 487 s on 32 vCPUs (AMD EPYC).", "PBE0-D3(BJ) relaxations and vibrations, in the DFT code (26 atoms): 271 s on 16 vCPUs (AMD EPYC).", "single points in four functionals, with PBE0's charges and bond orders, in the DFT code (26 atoms): 135 s on 16 vCPUs (AMD EPYC).", "PBE0 single points without and with spin–orbit coupling, in the DFT code (52 atoms): 94 s on 16 vCPUs (AMD EPYC).", "PBE0 single points without and with spin–orbit coupling, in the DFT code (26 atoms): 25 s on 8 vCPUs (AMD EPYC)."]}